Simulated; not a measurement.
{"formula": "TiFe", "space_group": "Pm-3m", "property": "sound speeds, the Debye temperature, and rough estimates of the thermal conductivity", "method": {"name": "Christoffel's equation for sound, starting from the crystal as relaxed in revPBE", "program": "dft", "run_in": "revPBE", "by_quantity": ["Debye temperature, longitudinal speed of sound, transverse speed of sound: revPBE, from the elastic constants"], "in_general": "The elastic constants, from strained cells in the ground state's own method, give the speeds and the Debye temperature. Cahill's model gives the conductivity of a glass, and Slack's formula a rough one for the crystal, with no scattering calculated and the anharmonicity guessed from Poisson's ratio. In our test on 51 measured crystals, with r²SCAN's elastic constants, Slack's was typically off by a factor of 2.6, either way. The ground state's own program gives the stresses. Our own scripts fit the elastic constants to them, and apply the published formulas."}, "values": {"longitudinal_sound_speed_of_a_polycrystal_in_km/s": 6.91, "shear_sound_speed_of_a_polycrystal_in_km/s": 3.84, "Debye_mean_of_the_sound_speeds_in_km/s": 4.24, "highest_sound_speed_in_any_direction_in_km/s": 7.53, "lowest_sound_speed_in_any_direction_in_km/s": 3.39, "acoustic_impedance_of_a_polycrystal_in_MRayl": 45.4, "Debye_temperature_from_the_elastic_constants_in_K": 536, "least_lattice_thermal_conductivity_at_300_K_by_Cahill's_model_in_W/(m_K)": 1.19, "lattice_thermal_conductivity_at_300_K_by_Slack's_formula_in_W/(m_K)": null}, "structure": {"cell": {"a": 2.971}, "sites": [["Ti", "1a", 0, 0, 0], ["Fe", "1b", 0.5, 0.5, 0.5]], "relaxed_in": "revPBE", "starting_structure": "a measured one from the Crystallography Open Database"}, "notes_on_the_results": {"notes": ["Sound, from the elastic constants by the DFT code's revPBE: in a polycrystal 6.91 km/s lengthwise and 3.84 in shear, from a bulk modulus of 185 GPa, a shear modulus of 97.0 GPa and a density of 6.56 g/cm³. Its acoustic impedance is 45.4 MRayl.", "The three waves' speeds in km/s are 7.53, 3.39 and 3.39 along a. Over all directions they range from 3.39 to 7.53.", "Debye temperature: 536 K, from a mean speed of 4.24 km/s, which is over the single crystal's directions and weights the slowest waves most.", "Cahill's model gives 1.19 W/(m K) at 300 K for the conductivity that its lattice would have as a glass, which is roughly the least that it could have.", "In revPBE it is a metal, whose electrons carry and scatter heat, so Slack's estimate is left out."]}, "run_times": {"this_calculation": ["revPBE relaxation in a fixed cell for the elastic constants, 2 runs (2 atoms, 27×27×27 k-mesh, 1 step): 4 to 6 s each on 16 vCPUs (AMD EPYC)."]}}